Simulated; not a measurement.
{"formula": "RbAcNb2O7", "space_group": "P4/mmm", "property": "effective masses", "method": {"name": "r²SCAN without spin–orbit coupling or phonons, as the bare bands' conductivity masses, averaged over each edge's carriers at 300 K", "program": "The DFT code and BoltzTraP2 26.3.1", "known_error": "In our tests against HSE06 with spin–orbit coupling, r²SCAN's mean masses were 8% off for the electrons of 12 semiconductors and 13% off for the holes of nine, which were mostly too light."}, "notes": ["A carrier's mass is the harmonic mean over directions.", "The distance to the next band is the least at one k-point, among the states within 0.1 eV of the edge.", "Spin–orbit coupling on its heavy atoms can change the masses markedly.", "Values are capped at 50 mₑ. A heavier mass is only rough, and the interpolation's noise can make it far too light.", "The remaining notes are on the crystal's structure and ground state.", "The gap in r²SCAN is typically 20 to 30% too narrow, by our tests.", "With spin–orbit coupling a gap in r²SCAN is usually too narrow, so it needn't be nearer the real one than the gap without."], "structure": {"cell": {"a": 3.904, "c": 11.283}, "sites": [["Rb", "1a", 0, 0, 0], ["Ac", "1b", 0, 0, 0.5], ["Nb", "2h", 0.5, 0.5, 0.2907], ["O", "1d", 0.5, 0.5, 0.5], ["O", "2h", 0.5, 0.5, 0.134], ["O", "4i", 0, 0.5, 0.3276]], "relaxed_in": "r²SCAN", "starting_structure": "a calculated one from the Alexandria database"}, "values": {"electron_mass_mₑ": 0.58, "electron_masses_by_direction_mₑ": {"in the ab plane": 0.38, "along c": "over 50"}, "electron_density_of_states_mass_mₑ": 1.6, "effective_density_of_conduction_states_at_300_K_per_cm3": 5.1e+19, "conduction_bottom_at": "Γ", "distance_to_the_next_conduction_band_eV": 0.02, "hole_mass_mₑ": 2.2, "hole_masses_by_direction_mₑ": {"in the ab plane": 1.5, "along c": "over 50"}, "hole_density_of_states_mass_mₑ": 5.2, "effective_density_of_valence_states_at_300_K_per_cm3": 3e+20, "valence_top_at": "A", "distance_to_the_next_valence_band_eV": 0.0}, "ground_state": {"method": "r²SCAN", "program": "dft", "energy_above_hull_meV_per_atom": 3, "magnetic_order": "none"}, "notes_on_the_results": {"notes": ["Electrons, whose edge lies at Γ: 0.38 mₑ in the ab plane and over 36000 along c, with a harmonic mean of 0.58. Their density-of-states mass, with all bands and valleys, is 1.59 mₑ. At the edge's own wavevector, the next band lies 0.02 eV higher. Among the states within 0.1 eV of the edge, that vertical distance is no smaller.", "Holes, whose edge lies at A: 1.49 mₑ in the ab plane and over 4500 along c, with a harmonic mean of 2.23. Their density-of-states mass, with all bands and valleys, is 5.22 mₑ. Two bands meet at the edge, to within 5 meV."]}, "run_times": {"this_property": ["r²SCAN single point with band energies, 2 runs (11 atoms, 50 k-points): 11 s (bands at 2 k-points) and 16 s (bands at 44 k-points) on 4 vCPUs (Intel Xeon).", "r²SCAN single point with band energies, 5 runs (11 atoms, 50 k-points): from 11 s (bands at 145 k-points) to 26 s (bands at 320 k-points) on 16 vCPUs (Intel Xeon), summing to 86 s.", "BoltzTraP2, band interpolation and Boltzmann transport (11 atoms, 5 bands, 585 irreducible k-points): 15 s on 4 vCPUs (AMD EPYC).", "Together these used 26 vCPU-minutes."]}}